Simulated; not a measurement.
{"material": "amorphous Ta₅₈Y₃₇Hf₅ oxide", "family": "amorphous high-κ oxides", "design": {"base": "Ta", "second": "Hf", "second_percent": 5, "third": "Y", "third_percent": 37, "fourth": null, "fourth_percent": 0, "nitrogen": 0}, "nominal_atomic_percent": {"Hf": 1.61, "O": 67.79, "Ta": 18.68, "Y": 11.92}, "method": "One cell of this glass, which learned potentials quenched from the melt and DFT then relaxed. One cell's values scatter about the glass's. Springs kept the hot anions from pairing. So fast a quench leaves more disorder than a real glass has, and the composition may really crystallise or unmix. VASP then calculated the cells in r²SCAN+rVV10 at one k-point, without spin. A learned potential proposes how the ions follow a strain or a field, and directions in which it slides are pinned. That can leave one cell's modulus a fifth too high. The moduli are Voigt's averages, an upper bound. Neighbours are counted within 1.32 times the cation's usual distance to its three nearest anions, and their means are over the cations. The mean bond length averages each kind of bond's median. The formation energy is from the elements' crystals and molecules, with no correction. The electrons' responses are plain r²SCAN's. The spectrum is of independent electrons on a finer mesh, with the empty bands raised by HSE06's shift. Tauc's line is fitted where α is 30,000 to 200,000 per cm, and no gap is given where it ends well below the cells' lowest transitions. The index is at 633 nm, from ε∞ in a finite field, with that spectrum's dispersion.", "check_against_measurements": {"summary": "Against measurements on dense films and bulk glasses of oxides and oxynitrides, this method's mean error, and its root-mean-square error in a change, were: density 1% low and 5% (45 cases); Young's modulus 18% low and 21% (29 cases); index 1% high and 3% (34 cases); dielectric constant κ 3% low and 37% (76 cases); Tauc gap 13% low and 23% (31 cases, and 1 with no value). Over amorphous materials of all sorts, they were 1% high and 2% for 50 bond lengths, and 1% high and 13% for 53 coordination numbers. No formation energy or thermal conductivity was compared.", "properties": {"density": {"bar": "met", "least_change_taken_as_resolved": "12%"}, "Young's modulus": {"bar": "missed, with an error in a change of 21% (23% among films), against a bar of 11% and 64% for predicting no change", "least_change_taken_as_resolved": "26%"}, "refractive index": {"bar": "missed, with an error in a change of 4.1% among films, against a bar of 3.5% and 19% for predicting no change", "least_change_taken_as_resolved": "7%"}, "dielectric constant κ": {"bar": "missed, with an error in a change of 37% (45% among films), against a bar of 15% and 90% for predicting no change", "least_change_taken_as_resolved": "57%"}, "Tauc gap": {"bar": "missed, with an error in a change of 23%, against a bar of 9% and 39% for predicting no change", "least_change_taken_as_resolved": "26%"}, "mean bond length": {"bar": "missed, with an error in a change of 2.7% among films, against a bar of 2% and 22% for predicting no change", "least_change_taken_as_resolved": "4%"}, "mean coordination number": {"bar": "missed, with an error in a change of 13% (15% among films), against a bar of 10% and 69% for predicting no change", "least_change_taken_as_resolved": "17%"}}}, "atoms_in_the_cell": {"Hf": 2, "O": 67, "Ta": 18, "Y": 12}, "density_g_per_cm3": 7.262, "youngs_modulus_gpa": 96.078, "mean_coordination": 6.281, "mean_bond_length_angstrom": 2.126, "formation_energy_ev_per_atom": -3.4, "static_dielectric_constant": 17.241, "refractive_index": 2.058, "tauc_gap_ev": 5.007, "bulk_modulus_gpa": 98.41, "shear_modulus_gpa": 35.923, "electronic_dielectric_constant": 4.092, "hse06_gap_between_levels_at_gamma_ev": 4.843, "failures": [], "structure_from_the_learned_potential": {"cubic_cell_side_angstrom": 11.007, "positions_angstrom": {"Hf": [[1.789, 0.614, 7.358], [7.207, 5.648, 8.96]], "O": [[5.048, 3.108, 5.027], [3.135, 0.732, 3.049], [10.302, 6.782, 0.533], [2.899, 0.435, 0.314], [2.827, 0.659, 5.564], [5.162, 10.795, 0.199], [0.584, 4.731, 9.649], [3.012, 5.673, 2.298], [3.836, 9.109, 3.346], [8.847, 7.691, 5.465], [0.392, 4.848, 1.974], [0.878, 2.244, 6.409], [10.017, 0.71, 9.959], [0.011, 10.274, 1.64], [1.548, 7.604, 2.494], [8.23, 0.866, 8.088], [6.036, 10.152, 5.627], [7.749, 2.259, 5.312], [5.681, 10.429, 8.724], [5.946, 8.722, 1.507], [1.366, 2.098, 8.955], [10.157, 3.361, 3.987], [8.691, 4.878, 5.748], [5.693, 10.912, 2.849], [2.957, 9.09, 1.019], [4.423, 2.49, 10.468], [1.728, 10.413, 9.24], [8.166, 9.787, 10.381], [3.594, 0.961, 8.346], [8.328, 9.683, 2.77], [2.138, 4.433, 4.449], [6.453, 4.41, 7.362], [3.637, 8.898, 9.085], [4.386, 7.007, 0.339], [5.024, 2.722, 2.241], [8.32, 9.461, 7.491], [2.667, 3.99, 7.297], [4.412, 5.59, 5.636], [7.206, 1.87, 0.354], [8.792, 6.382, 7.94], [6.521, 3.864, 9.767], [8.97, 4.267, 1.638], [1.826, 7.457, 9.946], [5.126, 6.912, 3.041], [2.693, 6.942, 7.658], [10.394, 2.906, 0.17], [2.159, 9.557, 6.86], [5.909, 4.972, 1.271], [7.728, 7.043, 2.542], [0.006, 7.979, 7.025], [9.087, 1.146, 2.267], [0.482, 5.257, 6.806], [2.154, 7.002, 4.902], [10.733, 8.946, 9.433], [10.952, 0.839, 4.25], [0.884, 2.128, 2.075], [8.855, 10.686, 5.139], [8.882, 4.765, 9.956], [7.345, 6.831, 10.612], [9.938, 3.13, 7.883], [5.781, 1.52, 6.976], [10.692, 6.187, 4.378], [6.787, 4.832, 4.068], [5.552, 6.822, 8.683], [10.715, 10.748, 7.173], [3.737, 4.991, 9.452], [10.905, 9.25, 4.412]], "Ta": [[3.877, 10.667, 9.695], [3.57, 7.513, 2.055], [2.724, 5.629, 6.195], [9.966, 10.568, 3.18], [3.972, 10.616, 1.817], [1.237, 5.806, 3.353], [6.667, 10.93, 7.294], [9.827, 6.205, 6.429], [0.746, 3.659, 8.054], [9.328, 10.223, 9.075], [3.853, 6.788, 9.422], [6.756, 3.762, 5.614], [9.718, 9.29, 6.059], [10.324, 4.996, 0.092], [5.758, 3.099, 0.55], [10.109, 2.758, 2.24], [6.461, 6.865, 1.192], [1.458, 8.578, 8.401]], "Y": [[7.233, 10.761, 1.091], [9.726, 1.696, 6.037], [8.818, 5.42, 3.494], [4.712, 4.639, 3.357], [0.904, 1.219, 10.974], [4.606, 3.179, 8.415], [6.442, 8.829, 3.704], [0.635, 8.442, 0.556], [2.082, 9.197, 4.726], [8.627, 2.533, 9.681], [1.675, 2.127, 4.217], [4.918, 0.946, 4.715]]}}, "structure_relaxed_by_dft": {"cubic_cell_side_angstrom": 10.957, "positions_angstrom": {"Hf": [[1.765, 0.6, 7.338], [7.17, 5.635, 8.899]], "O": [[4.98, 3.098, 5.011], [3.118, 0.728, 3.057], [10.243, 6.773, 0.553], [2.898, 0.455, 0.325], [2.804, 0.622, 5.544], [5.16, 10.76, 0.206], [0.591, 4.731, 9.597], [2.983, 5.65, 2.256], [3.831, 9.074, 3.331], [8.772, 7.647, 5.428], [0.356, 4.825, 1.993], [0.88, 2.24, 6.389], [9.97, 0.704, 9.936], [0.05, 10.257, 1.626], [1.535, 7.598, 2.476], [8.192, 0.851, 8.062], [5.997, 10.079, 5.604], [7.673, 2.219, 5.256], [5.656, 10.363, 8.701], [5.882, 8.688, 1.515], [1.361, 2.083, 8.926], [10.127, 3.319, 4.018], [8.629, 4.833, 5.718], [5.69, 10.87, 2.852], [2.95, 9.071, 1.003], [4.42, 2.426, 10.395], [1.715, 10.361, 9.228], [8.117, 9.712, 10.351], [3.576, 0.942, 8.289], [8.308, 9.615, 2.748], [2.15, 4.438, 4.433], [6.433, 4.38, 7.337], [3.601, 8.848, 9.041], [4.379, 6.98, 0.325], [4.992, 2.685, 2.218], [8.269, 9.402, 7.455], [2.678, 3.957, 7.245], [4.444, 5.576, 5.623], [7.199, 1.864, 0.365], [8.766, 6.358, 7.906], [6.492, 3.853, 9.73], [8.897, 4.249, 1.635], [1.823, 7.397, 9.92], [5.096, 6.868, 3.039], [2.673, 6.896, 7.626], [10.355, 2.912, 0.175], [2.145, 9.501, 6.84], [5.861, 4.952, 1.254], [7.689, 7.033, 2.536], [10.952, 7.927, 6.97], [9.052, 1.149, 2.277], [0.499, 5.231, 6.757], [2.165, 6.997, 4.869], [10.679, 8.889, 9.373], [10.942, 0.807, 4.257], [0.896, 2.149, 2.078], [8.807, 10.644, 5.09], [8.835, 4.753, 9.909], [7.298, 6.823, 10.547], [9.885, 3.132, 7.841], [5.751, 1.512, 6.944], [10.637, 6.161, 4.376], [6.753, 4.777, 4.002], [5.518, 6.803, 8.595], [10.651, 10.695, 7.144], [3.716, 4.941, 9.428], [10.844, 9.182, 4.383]], "Ta": [[3.86, 10.621, 9.658], [3.565, 7.492, 2.036], [2.737, 5.598, 6.148], [9.928, 10.521, 3.164], [3.972, 10.583, 1.813], [1.243, 5.82, 3.34], [6.631, 10.86, 7.26], [9.786, 6.168, 6.384], [0.754, 3.64, 8.001], [9.269, 10.176, 9.043], [3.833, 6.741, 9.369], [6.71, 3.745, 5.577], [9.669, 9.24, 6.027], [10.281, 4.986, 0.084], [5.739, 3.079, 0.529], [10.061, 2.776, 2.241], [6.417, 6.838, 1.178], [1.454, 8.518, 8.369]], "Y": [[7.211, 10.721, 1.107], [9.668, 1.712, 5.978], [8.765, 5.423, 3.47], [4.665, 4.605, 3.324], [0.902, 1.215, 10.954], [4.586, 3.151, 8.361], [6.436, 8.769, 3.715], [0.627, 8.425, 0.543], [2.083, 9.233, 4.695], [8.59, 2.526, 9.639], [1.68, 2.136, 4.206], [4.905, 0.942, 4.698]]}}, "run_times": ["melt and quench on the learned potential PET-MAD-S 1.6 (with VASP's single points, to correct its pressure), 6 runs (99 to 103 atoms): 7,274 to 8,257 s each on 4 vCPUs (AMD EPYC).", "r²SCAN+rVV10 relaxation in VASP, 6 runs (99 to 103 atoms): 437 to 2,899 s each on 16 vCPUs (AMD EPYC).", "r²SCAN response to a field in VASP, 4 runs (99 to 103 atoms): 1,578 to 3,841 s each on 16 vCPUs (AMD EPYC).", "r²SCAN+rVV10 force constants in VASP, 4 runs (99 to 103 atoms): 483 to 991 s each on 16 vCPUs (AMD EPYC, Intel Xeon).", "r²SCAN+rVV10 elastic constants in VASP, 6 runs (99 to 103 atoms): 786 to 1,640 s each on 16 vCPUs (AMD EPYC, Intel Xeon).", "HSE06 levels in VASP, 4 runs (99 to 103 atoms): 339 to 499 s each on 16 vCPUs (AMD EPYC).", "r²SCAN optical spectrum in VASP, 4 runs (99 to 103 atoms): 886 to 1,890 s each on 16 vCPUs (AMD EPYC, Intel Xeon)."]}